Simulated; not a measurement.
{"formula": "MgHgSn2P4", "space_group": "I-4", "property": "Bader charges", "method": {"name": "r²SCAN+rVV10, with Bader's analysis of the density", "program": "our DFT code", "known_error": "In our tests on over 100 crystals, our DFT code's and VASP's mean charges of an element differed by 0.01 e in the median, and by about 0.3 e at most, in perchlorates, where our DFT code's match a calculation with all the electrons."}, "notes": ["A Bader charge is not an oxidation state: in a salt it's usually smaller, and in an alloy it also counts how the atoms share the space.", "Our own script averages the atoms' charges, and gives any maximum of the density on a bond between two like atoms of a non-metal or metalloid to those atoms.", "The values leave out spin–orbit coupling.", "The remaining notes are on the crystal's structure and ground state.", "Without spin–orbit coupling, a narrow gap in r²SCAN+rVV10 of a compound of Sb, Te, Hg or Tl can be too wide as well as too narrow."], "values": {"mean_charges_e": {"Mg": 1.62, "Hg": 0.21, "Sn": 1.05, "P": -0.98}, "mean_basin_volumes_Å3": {"Mg": 6.8, "Hg": 26.3, "Sn": 22.2, "P": 30.5}}, "structure": {"cell": {"a": 5.889, "c": 11.505}, "sites": [["Mg", "2a", 0, 0, 0], ["Hg", "2c", 0, 0.5, 0.25], ["Sn", "2b", 0, 0, 0.5], ["Sn", "2d", 0, 0.5, 0.75], ["P", "8g", 0.2457, 0.2527, 0.6237]], "relaxed_in": "r²SCAN+rVV10", "starting_structure": "a calculated one from the Open Quantum Materials Database"}, "ground_state": {"method": "r²SCAN+rVV10", "program": "our DFT code", "energy_above_hull_meV_per_atom": 43, "magnetic_order": "none"}, "run_times": {"this_property": ["Our DFT code, r²SCAN+rVV10 single point with Bader charges (8 atoms, 200 k-points): 36 s on 4 vCPUs (AMD EPYC)."]}}